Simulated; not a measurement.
{"material": "amorphous Sn₄₄Ga₂₉In₂₇ oxide", "family": "amorphous oxide semiconductors", "design": {"base": "Sn", "second": "Ga", "second_percent": 29, "third": "In", "third_percent": 27, "fourth": null, "fourth_percent": 0}, "nominal_atomic_percent": {"Ga": 10.66, "In": 9.93, "O": 63.24, "Sn": 16.18}, "method": "One cell of this glass, which learned potentials quenched from the melt and DFT then relaxed. One cell's values scatter about the glass's. Springs kept the hot anions from pairing. So fast a quench leaves more disorder than a real glass has, and the composition may really crystallise or unmix. VASP then calculated the cells in r²SCAN+rVV10 at one k-point, without spin. A cell counts as relaxed if no force is over 0.15 eV/Å. A learned potential proposes how the ions follow a strain or a field, and directions in which it slides are pinned. That can leave one cell's modulus a fifth too high. The moduli are Voigt's averages, an upper bound. Neighbours are counted within 1.32 times the cation's usual distance to its three nearest anions, and their means are over the cations. The mean bond length averages each kind of bond's median. The formation energy is from the elements' crystals and molecules, whose runs had their own cutoff and k-meshes, with no correction. The electrons' responses are plain r²SCAN's. ε∞ is from our DFT code, by perturbation theory on a 3×3×3 mesh, with the cells as VASP had relaxed them. The ions' part of κ is VASP's, with Born charges from a finite field at one k-point. The spectrum is VASP's, of independent electrons on a 3×3×3 mesh, with the empty bands raised by HSE06's shift. Tauc's line is fitted where α is 30,000 to 200,000 per cm, and no gap is given where it ends well below the cells' lowest transitions. The index is at 633 nm, from our DFT code's ε∞, with that spectrum's dispersion.", "check_against_measurements": {"summary": "Against measurements on dense films and bulk glasses of oxides and oxynitrides, this method's mean error, and its root-mean-square error in a change, were: density 1% low and 5% (45 cases); Young's modulus 18% low and 21% (29 cases); index 1% high and 3% (34 cases); dielectric constant κ 3% low and 37% (76 cases); Tauc gap 13% low and 23% (31 cases, and 1 with no value). Over amorphous materials of all sorts, they were 1% high and 2% for 50 bond lengths, and 1% high and 13% for 53 coordination numbers. No formation energy or thermal conductivity was compared. Those cases had ε∞ from VASP's finite field at one k-point, so the index and κ with our DFT code's ε∞ haven't been compared with measurements.", "properties": {"density": {"bar": "met", "least_change_taken_as_resolved": "12%"}, "Young's modulus": {"bar": "missed, with an error in a change of 21% (23% among films), against a bar of 11% and 64% for predicting no change", "least_change_taken_as_resolved": "26%"}, "refractive index": {"bar": "missed, with an error in a change of 4.1% among films, against a bar of 3.5% and 19% for predicting no change", "least_change_taken_as_resolved": "7%"}, "dielectric constant κ": {"bar": "missed, with an error in a change of 37% (45% among films), against a bar of 15% and 90% for predicting no change", "least_change_taken_as_resolved": "57%"}, "mean bond length": {"bar": "missed, with an error in a change of 2.7% among films, against a bar of 2% and 22% for predicting no change", "least_change_taken_as_resolved": "4%"}, "mean coordination number": {"bar": "missed, with an error in a change of 13% (15% among films), against a bar of 10% and 69% for predicting no change", "least_change_taken_as_resolved": "17%"}}}, "atoms_in_the_cell": {"Ga": 10, "In": 10, "O": 62, "Sn": 16}, "density_g_per_cm3": 6.564, "youngs_modulus_gpa": 123.938, "mean_coordination": 5.611, "mean_bond_length_angstrom": 2.059, "formation_energy_ev_per_atom": -1.829, "static_dielectric_constant": 16.392, "refractive_index": 2.134, "bulk_modulus_gpa": 105.947, "shear_modulus_gpa": 47.485, "electronic_dielectric_constant": 4.326, "hse06_gap_between_levels_at_gamma_ev": 2.533, "failures": [], "structure_from_the_learned_potential": {"cubic_cell_side_angstrom": 10.634, "positions_angstrom": {"Ga": [[7.4, 1.386, 9.094], [0.679, 4.607, 4.129], [9.419, 5.92, 1.642], [0.489, 0.809, 3.313], [5.552, 6.39, 7.004], [1.853, 10.079, 5.818], [6.885, 3.514, 7.024], [8.718, 1.163, 1.383], [5.264, 3.637, 4.736], [8.574, 3.305, 3.257]], "In": [[5.36, 8.846, 0.987], [1.76, 5.956, 9.689], [4.766, 8.859, 5.419], [3.397, 1.225, 3.978], [10.07, 3.21, 6.692], [0.352, 7.85, 3.415], [0.64, 0.765, 9.081], [5.796, 2.517, 1.509], [8.426, 6.15, 5.056], [4.624, 3.937, 9.438]], "O": [[2.875, 4.662, 8.357], [4.54, 5.229, 3.554], [1.868, 4.177, 2.782], [1.34, 0.985, 4.934], [5.216, 8.243, 7.458], [6.428, 7.016, 5.078], [8.881, 0.359, 4.493], [9.731, 7.775, 8.932], [6.134, 1.077, 10.6], [8.815, 1.944, 10.301], [10.076, 1.89, 2.34], [3.795, 10.19, 1.223], [10.003, 6.643, 6.501], [8.262, 9.367, 6.768], [1.338, 4.51, 6.005], [8.258, 10.149, 9.404], [2.073, 7.599, 2.057], [0.234, 5.347, 0.371], [4.894, 6.787, 1.418], [2.921, 4.864, 0.535], [6.426, 0.335, 7.775], [9.934, 7.675, 1.377], [7.349, 6.998, 7.673], [9.002, 4.097, 1.603], [2.66, 7.876, 10.228], [8.292, 10.02, 1.639], [7.541, 6.368, 1.733], [9.979, 5.827, 3.481], [3.286, 9.841, 4.368], [5.478, 4.611, 6.426], [6.328, 10.18, 4.918], [3.859, 2.39, 0.427], [7.49, 1.974, 2.517], [8.651, 1.815, 7.403], [8.356, 4.639, 6.69], [3.932, 2.135, 8.44], [6.663, 2.426, 5.559], [6.596, 3.098, 8.75], [3.898, 6.898, 5.928], [8.989, 8.092, 4.225], [5.282, 5.926, 8.996], [3.309, 9.869, 6.929], [1.019, 2.137, 7.533], [0.197, 10.008, 10.631], [9.919, 3.41, 4.587], [4.986, 9.477, 9.569], [8.283, 5.281, 9.944], [5.778, 4.299, 0.56], [0.76, 9.747, 2.636], [0.562, 10.14, 7.395], [4.828, 2.517, 3.284], [10.326, 4.449, 8.508], [0.978, 8.411, 5.506], [2.076, 1.403, 2.344], [0.83, 2.553, 10.372], [6.192, 8.526, 2.865], [3.663, 2.758, 5.482], [2.489, 10.461, 9.572], [1.782, 6.255, 4.132], [1.833, 7.275, 7.926], [7.236, 4.631, 3.908], [7.059, 8.036, 10.333]], "Sn": [[6.512, 6.036, 10.614], [1.979, 6.51, 6.096], [9.762, 3.752, 10.375], [6.884, 9.004, 8.358], [7.595, 0.659, 6.078], [2.103, 3.006, 1.185], [10.074, 8.605, 7.008], [2.676, 3.108, 7.131], [9.117, 8.868, 0.051], [4.246, 0.747, 9.925], [6.134, 6.386, 3.159], [3.066, 5.889, 2.322], [3.326, 8.702, 8.511], [8.982, 5.964, 8.2], [1.946, 9.349, 0.965], [7.79, 9.537, 3.611]]}}, "structure_relaxed_by_dft": {"cubic_cell_side_angstrom": 10.622, "positions_angstrom": {"Ga": [[7.396, 1.38, 9.077], [0.68, 4.582, 4.128], [9.397, 5.908, 1.652], [0.428, 0.808, 3.351], [5.543, 6.382, 6.991], [1.851, 10.081, 5.818], [6.888, 3.503, 7.008], [8.71, 1.163, 1.372], [5.263, 3.632, 4.715], [8.548, 3.291, 3.263]], "In": [[5.352, 8.84, 0.982], [1.748, 5.953, 9.682], [4.774, 8.865, 5.411], [3.377, 1.222, 3.949], [10.076, 3.204, 6.69], [0.347, 7.836, 3.417], [0.624, 0.771, 9.08], [5.794, 2.514, 1.498], [8.411, 6.144, 5.06], [4.615, 3.939, 9.425]], "O": [[2.869, 4.662, 8.346], [4.524, 5.233, 3.558], [1.882, 4.151, 2.79], [1.337, 1.011, 4.944], [5.215, 8.243, 7.444], [6.413, 7.013, 5.08], [8.931, 0.344, 4.472], [9.73, 7.759, 8.928], [6.136, 1.066, 10.587], [8.818, 1.937, 10.276], [10.063, 1.916, 2.327], [3.796, 10.187, 1.232], [10.013, 6.624, 6.493], [8.274, 9.359, 6.754], [1.339, 4.495, 6.004], [8.263, 10.138, 9.382], [2.086, 7.606, 2.072], [0.236, 5.338, 0.394], [4.882, 6.784, 1.413], [2.914, 4.859, 0.537], [6.424, 0.333, 7.746], [9.926, 7.662, 1.381], [7.354, 6.989, 7.649], [8.95, 4.086, 1.594], [2.647, 7.875, 10.23], [8.274, 10.002, 1.623], [7.527, 6.377, 1.734], [9.957, 5.804, 3.488], [3.281, 9.83, 4.369], [5.467, 4.593, 6.419], [6.348, 10.181, 4.899], [3.853, 2.389, 0.42], [7.468, 1.94, 2.528], [8.652, 1.814, 7.399], [8.358, 4.634, 6.68], [3.946, 2.131, 8.412], [6.694, 2.422, 5.522], [6.591, 3.099, 8.743], [3.884, 6.895, 5.931], [8.965, 8.071, 4.211], [5.277, 5.926, 8.977], [3.309, 9.866, 6.934], [1.031, 2.135, 7.536], [0.195, 9.993, 0.005], [9.903, 3.38, 4.589], [4.983, 9.471, 9.554], [8.268, 5.277, 9.927], [5.77, 4.302, 0.56], [0.726, 9.737, 2.655], [0.562, 10.137, 7.398], [4.809, 2.517, 3.259], [10.325, 4.447, 8.508], [0.974, 8.407, 5.5], [2.047, 1.369, 2.324], [0.823, 2.555, 10.361], [6.172, 8.525, 2.867], [3.664, 2.743, 5.467], [2.482, 10.468, 9.566], [1.773, 6.242, 4.126], [1.815, 7.275, 7.919], [7.205, 4.627, 3.903], [7.057, 8.029, 10.31]], "Sn": [[6.501, 6.037, 10.599], [1.967, 6.5, 6.09], [9.747, 3.753, 10.37], [6.885, 8.997, 8.337], [7.618, 0.659, 6.056], [2.096, 2.99, 1.189], [10.082, 8.589, 7.011], [2.686, 3.103, 7.116], [9.109, 8.849, 0.051], [4.245, 0.753, 9.905], [6.121, 6.385, 3.158], [3.057, 5.881, 2.318], [3.315, 8.698, 8.514], [8.98, 5.954, 8.189], [1.939, 9.363, 0.995], [7.792, 9.529, 3.588]]}}, "run_times": ["r²SCAN response to a field in our DFT code, 4 runs (98 atoms): 28 to 32 s each on one H100."]}